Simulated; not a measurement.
{"formula": "CsMgCl3", "space_group": "P6_3/mmc", "property": "phonon spectrum", "method": {"name": "harmonic phonons by finite displacements in r²SCAN+rVV10", "program": "The DFT code for the forces and phonopy 4.13 for the interpolation, with our own scripts for the force constants and sums", "known_error": "In our tests of r²SCAN on insulators without moments, the highest optical frequency at Γ, without any longitudinal shift, was typically 1.3% from the measured one (91 crystals) and the entropy at 298 K 1.2% (62), with nine in ten within about 6 and 4%, but one soft polar mode was 30% too low."}, "notes": ["The force constants are from frozen waves at 6 distinct wavevectors, on a superlattice that is at least 14 Å across.", "The LO–TO splitting is from Born charges and ε∞ found by perturbation theory with r²SCAN.", "The sums over the modes are given whether or not the crystal survives to each temperature, and leave out anharmonicity and thermal expansion.", "An instability between the calculated wavevectors could be missed, as could a weak one to a uniform strain.", "The Debye temperature is that of a Debye spectrum with the same mean frequency, and can lie far from the usual one, which rests on the sound waves.", "The dispersion's lines are in the reciprocal axes of the conventional cell, and run from Γ up to the wave that doubles the primitive cell. A point with * is interpolated, which is least sure for the lowest branches, and can make a real mode imaginary. At ζ = 0 the longitudinal modes have their shift for that direction.", "The remaining notes are on the crystal's structure and ground state.", "The gap of a halide in r²SCAN+rVV10 is typically 25 to 35% too narrow, by our tests."], "values": {"has_imaginary_modes": false, "highest_frequency_cm-1": 389, "optical_frequencies_at_gamma_cm-1": [41, 49, 56, 56, 76, 80, 80, 116, 131, 131, 136, 136, 136, 136, 172, 172, 191, 191, 213, 228, 230, 230, 251, 257, 314, 314, 389], "frequencies_at_zone_boundary_cm-1": {"M": [27, 36, 40, 41, 49, 59, 72, 79, 82, 88, 123, 131, 132, 137, 137, 139, 147, 169, 176, 188, 206, 213, 222, 230, 230, 251, 253, 314, 352, 379], "L": [39, 39, 49, 49, 62, 62, 83, 83, 90, 90, 108, 108, 146, 146, 154, 154, 160, 160, 174, 174, 182, 182, 244, 244, 272, 272, 284, 284, 335, 335], "A": [43, 43, 43, 43, 44, 44, 84, 84, 84, 84, 99, 99, 149, 149, 155, 155, 155, 155, 176, 176, 176, 176, 249, 249, 273, 273, 273, 273, 356, 356]}, "dispersion_cm-1": {"(ζ, 0, 0)": {"ζ = 0": [0, 0, 0, 41, 49, 56, 56, 76, 80, 98, 116, 131, 131, 136, 136, 136, 136, 172, 176, 191, 191, 213, 228, 230, 230, 251, 257, 314, 357, 389], "ζ = 1/4*": [16, 25, 40, 45, 45, 55, 58, 76, 85, 94, 119, 131, 132, 137, 137, 137, 142, 171, 176, 190, 197, 213, 226, 230, 230, 251, 255, 314, 355, 384], "ζ = 1/2": [27, 36, 40, 41, 49, 59, 72, 79, 82, 88, 123, 131, 132, 137, 137, 139, 147, 169, 176, 188, 206, 213, 222, 230, 230, 251, 253, 314, 352, 379]}, "(ζ, ζ, 0)": {"ζ = 0": [0, 0, 0, 41, 49, 56, 56, 76, 80, 98, 116, 131, 131, 136, 136, 136, 136, 172, 176, 191, 191, 213, 228, 230, 230, 251, 257, 314, 357, 389], "ζ = 1/3*": [31, 37, 37, 49, 54, 54, 71, 80, 80, 90, 124, 132, 132, 137, 137, 143, 143, 173, 173, 196, 196, 213, 222, 230, 230, 251, 253, 335, 335, 377], "ζ = 1/2": [27, 36, 40, 41, 49, 59, 72, 79, 82, 88, 123, 131, 132, 137, 137, 139, 147, 169, 176, 188, 206, 213, 222, 230, 230, 251, 253, 314, 352, 379]}, "(0, 0, ζ)": {"ζ = 0": [0, 0, 0, 41, 56, 56, 65, 76, 80, 80, 116, 131, 131, 136, 136, 136, 136, 172, 172, 191, 191, 213, 228, 230, 230, 257, 314, 314, 329, 389], "ζ = 1/4": [20, 20, 41, 42, 54, 54, 79, 79, 84, 92, 106, 106, 111, 137, 137, 163, 163, 175, 175, 178, 178, 191, 239, 244, 244, 255, 302, 302, 336, 379], "ζ = 1/2": [43, 43, 43, 43, 44, 44, 84, 84, 84, 84, 99, 99, 149, 149, 155, 155, 155, 155, 176, 176, 176, 176, 249, 249, 273, 273, 273, 273, 356, 356]}}, "density_of_states": {"bin_width_cm-1": 20, "percent_of_modes": [0, 7, 12, 5, 9, 6, 7, 6, 13, 6, 1, 5, 7, 3, 3, 2, 2, 2, 2, 0]}, "mean_frequency_cm-1": 158, "mean_frequency_by_element_cm-1": {"Cs": 53, "Mg": 253, "Cl": 161}, "debye_temperature_of_the_mean_frequency_K": 302, "widest_gap_cm-1": 9, "branch_groups": [{"branches": 22, "range_cm-1": [0, 213], "kinetic_energy_percent": {"Cl": 66, "Cs": 27}}, {"branches": 8, "range_cm-1": [222, 389], "kinetic_energy_percent": {"Mg": 55, "Cl": 45}}], "zero_point_energy_meV_per_atom": 29.3, "vibrational_free_energy_meV_per_atom": {"50 K": 28, "100 K": 23, "200 K": 0, "298 K": -34, "600 K": -181, "1000 K": -435}, "vibrational_entropy_J_per_K_mol_atoms": {"50 K": 6.1, "100 K": 15.0, "200 K": 28.5, "298 K": 37.6, "600 K": 54.5, "1000 K": 67.1}, "isochoric_heat_capacity_J_per_K_mol_atoms": {"50 K": 9.1, "100 K": 16.5, "200 K": 21.9, "298 K": 23.5, "600 K": 24.6, "1000 K": 24.8}, "isochoric_specific_heat_at_298_K_J_per_g_K": 0.445, "mean_on_site_force_constant_N_per_m": {"Cs": 25, "Mg": 104, "Cl": 63}, "rms_displacement_along_one_axis_at_298_K_Å": {"Cs": 0.166, "Mg": 0.13, "Cl": 0.139}, "rms_displacement_along_one_axis_at_0_K_Å": {"Cs": 0.052, "Mg": 0.061, "Cl": 0.061}, "rms_displacement_by_axis_at_298_K_Å": {"Cs": {"c": 0.196, "perpendicular to c": 0.148}, "Mg": {"c": 0.117, "perpendicular to c": 0.136}, "Cl": {"c": 0.14, "perpendicular to c": 0.139}}}, "structure": {"cell": {"a": 7.188, "c": 6.124}, "sites": [["Cs", "2c", "1/3", "2/3", 0.25], ["Mg", "2a", 0, 0, 0], ["Cl", "6h", 0.842, 0.684, 0.25]], "relaxed_in": "r²SCAN+rVV10", "starting_structure": "a calculated one from the Materials Project"}, "ground_state": {"method": "r²SCAN+rVV10", "program": "dft", "energy_above_hull_meV_per_atom": 0, "magnetic_order": "none"}, "notes_on_the_results": {"notes": ["The optical frequencies at Γ are without the shift of the longitudinal modes, which takes none above the highest.", "The zone's boundary is listed only where a wave doubles the cell. The softest mode there has 63% of its kinetic energy on Cl, 23% on Cs and 14% on Mg, and moves the atoms mostly along c."]}, "run_times": {"this_property": ["r²SCAN+rVV10 single point, 7 runs (10 atoms, 48 k-points): 12 to 20 s each on 4 vCPUs (AMD EPYC), summing to 1.9 min.", "r²SCAN+rVV10 single point, 20 runs: from 10 s (20 atoms, 24 k-points) to 27 s (40 atoms, 12 k-points) on 16 vCPUs (AMD EPYC), summing to 5.3 min.", "r²SCAN DFPT permittivity and Born charges with their ground state (10 atoms, 4×4×4 k-mesh, further k-points of its own for the field's response): 11 s on 16 vCPUs (AMD EPYC).", "phonopy, phonon spectrum and thermal properties from given force constants (10 atoms): 3 s on 4 vCPUs (AMD EPYC).", "phonopy, phonon density of states from given force constants (10 atoms): 2 s on 4 vCPUs (AMD EPYC).", "phonopy, phonon dispersion from given force constants (10 atoms): 2 s on 4 vCPUs (AMD EPYC).", "Together these used 96 vCPU-minutes."]}}